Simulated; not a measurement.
{"formula": "Sc5Se4S", "space_group": "Immm", "property": "orbital make-up of the electronic states", "method": {"name": "r²SCAN, with Löwdin's projections of the states", "program": "our DFT code", "known_error": "In our tests on 61 crystals, our DFT code and VASP agreed within 0.05 eV on a centre and 1 point on a share nine times in ten, but another choice of orbitals often changes a share by 10 to 60% of itself, and typically moves a centre by 0.1 eV, or by 0.3 for an early metal's d and 0.7 for a metal's p."}, "notes": ["Our DFT code projects the states on free atoms' orbitals, made orthogonal by Löwdin's method, and our own script averages over energy, so counts and shares are approximate.", "A shell's centre is the mean energy of the middle 80% of its filled states, over all its element's atoms, and its marks are the means around their 10% and 90% points. Its count includes its share of the bonds, so a formally empty shell has one too.", "Energies are from the Fermi level, and states are counted down to −17 eV. A shell may have gaps between its marks, so its centre is a mean and needn't be a level. Weight in a distant band can pull a mark far out, and the centre too.", "Densities of states are of both spins, and are converged to about 5%, except beside narrow peaks and in dips. Those at the Fermi level are averaged over about 0.1 eV, so beside a steep edge they take in its tail.", "The rest of the states lies in shells that aren't named, such as most elements' outer s, or in no orbital, as between the atoms. Most metals' empty p shells aren't projected on, so their neighbours' counts and shares take in part of that weight.", "The d shell of Sc is wide enough to take in part of the neighbours' states, so its weight in the filled states and at the Fermi level can be too high.", "These states are calculated without spin–orbit coupling, which would split Se 4p.", "The remaining notes are on the crystal's structure and ground state.", "Another structure of this formula, one from Alexandria in space group I4/m, lies 14 meV per atom below the crystal."], "structure": {"cell": {"a": 3.816, "b": 5.415, "c": 19.179}, "sites": [["Sc", "2a", 0, 0, 0], ["Sc", "4i", 0, 0, 0.2015], ["Sc", "4i", 0, 0, 0.4091], ["Se", "4j", 0.5, 0, 0.1005], ["Se", "4j", 0.5, 0, 0.3034], ["S", "2d", 0.5, 0, 0.5]], "relaxed_in": "r²SCAN", "starting_structure": "a calculated one from the Alexandria database"}, "values": {"filled_shells": {"Sc 3d": {"electrons_per_atom": 2.0, "centre_eV": -3.33, "lower_mark_eV": null, "upper_mark_eV": -0.2}, "Se 4p": {"electrons_per_atom": 4.8, "centre_eV": -5.31, "lower_mark_eV": -6.8, "upper_mark_eV": -4.1}, "S 3p": {"electrons_per_atom": 4.8, "centre_eV": -5.73, "lower_mark_eV": -6.9, "upper_mark_eV": -4.6}}, "states_at_the_fermi_level_per_eV_per_atom": 0.6, "mean_states_per_eV_per_atom_in_ranges_from_the_fermi_level": {"−1.5 to 0 eV": 0.31, "−0.3 to 0 eV": 0.54, "0 to 0.3 eV": 0.7, "0 to 1.5 eV": 1.23}, "shares_at_the_fermi_level_percent": {"Sc 3d": 87, "Se 4p": 5, "S 3p": 1, "the rest": 7}, "states_at_the_fermi_level_per_eV_per_atom_of_its_element": {"Sc 3d": 1.05, "Se 4p": 0.072, "S 3p": 0.055}}, "ground_state": {"method": "r²SCAN", "program": "our DFT code", "energy_above_hull_meV_per_atom": 50, "magnetic_order": "none"}, "repeats": [{"of": "the analysis of the shells", "report": ["Where the record gives no value, any figure that this repeat has for it isn't a value either.", "Our own script projected VASP's r²SCAN states of our DFT code's structure on free atoms' orbitals, made orthogonal by Löwdin's method, so counts and shares are approximate.", "Filled states per atom, of the shells that this analysis covers, with their centre, and in brackets their mean energies around the 10% and the 90% mark: Sc 3d, 2.0 electrons at −3.33 eV (−9.30 to −0.21); Se 4p, 4.8 electrons at −5.31 eV (−6.79 to −4.13); S 3p, 4.8 electrons at −5.74 eV (−6.92 to −4.63).", "Energies are from the Fermi level, and states are counted down to −17 eV. A shell may have gaps between its marks, and a little weight in a distant band can pull either one far out. The d shell of Sc is wide enough to take in part of its neighbours' states, so its count can be too high."]}, {"of": "the analysis of the Fermi level", "report": ["Where the record gives no value, any figure that this repeat has for it isn't a value either.", "Our own script projected VASP's r²SCAN states of our DFT code's structure on free atoms' orbitals, made orthogonal by Löwdin's method, so counts and shares are approximate.", "States at the Fermi level, per eV and per atom of each element: Sc 3d 1.045, Se 4p 0.072 and S 3p 0.056. So the states there are 87% Sc 3d, 5% Se 4p, 1% S 3p and 7% in other orbitals. The d shell of Sc is wide enough to take in part of its neighbours' states, so its share can be too high.", "All the states, of both spins, per eV and atom: 0.599 at the Fermi level. Below it they average 0.540 over 0.3 eV and 0.312 over 1.5 eV, and above it 0.698 and 1.224.", "Within 1.5 eV of the Fermi level, and averaged over about 0.1 eV, that density is highest (2.35) at the upper end of that range. It is lowest (0.12) at the lower end of that range."]}], "notes_on_the_results": {"notes": ["Part of Sc 3d lies far down, among the s bands, which pull its lower mark down to −9.3 eV, so that isn't given as a value.", "Within 1.5 eV of the Fermi level the density of states, per eV and atom and averaged over about 0.1 eV, is highest (2.36) at the upper end of that range. Within 1.5 eV of the Fermi level it is lowest (0.12) at the lower end of that range."]}, "run_times": {"this_property": ["Our DFT code, r²SCAN single point with density of states (10 atoms, 10×10×10 k-mesh, 18×18×18 k-mesh for the density of states): 79 s on 16 vCPUs (AMD EPYC)."]}}